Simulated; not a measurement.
{"material": "amorphous In₀.₈Nb₀.₂O₁.₇ on 4H-SiC", "family": "amorphous insulators on GaN and silicon carbide", "design": {"channel": "4H-SiC", "host": "In", "guest": "Nb", "share": 0.2, "nitrogen": 0}, "what": "one cell of amorphous In₀.₈Nb₀.₂O₁.₇", "formula": "In32Nb8O68", "method": "Quenched from the melt with the learned potential PET-MAD, which also gave the vibrations, and relaxed with its cell in r²SCAN (our DFT code). The gap with vibrations is from one snapshot, so its difference from the gap at rest is noisy. A gap is at Γ. It passes over one filled level for every 20 anions, and up to as many empty ones that are spread over fewer than ten atoms. The optical permittivity is from r²SCAN in VASP.", "check_against_measurements": {"summary": "Barriers for holes were compared with 18 photoemission values from three groups, mostly of simple oxides on GaN. A change of insulator within one group's values was 0.63 eV off, against 1.03 eV for predicting no change, but among the metal oxides alone it was hardly better than predicting no change. Barriers for electrons failed the same check (1.6 eV off, no better than no change), and oxynitrides, the interface's own dipole and the other properties are unchecked.", "properties": {"barrier for holes": {"bar": "missed, with an error in a change of 0.63 eV, where 0.5 was allowed and predicting no change gives 1.03", "least_change_taken_as_resolved": "0.65 eV"}}, "failed": {"barrier for electrons": "an error in a change of 1.63 eV, against a bar of 0.50 and 1.60 for predicting no change"}}, "known_limit": "Against 12 measured cases on GaN and SiC, ten of this method's conduction edges were within about 0.8 eV, as often high as low. MgO's was about 3 eV too low, and that of an oxide of Al and Ti 1.5 eV too high. So a change in the barrier for electrons between insulators was no better than predicting none.", "caveats": ["By our own rule, a cell is partly crystallised if its cations' strongest Bragg peak is over half a perfect crystal's. Glassy ones have 0.15 to 0.4 of it, and some lie between.", "The hybrid's gaps of these glasses can miss those of real films by about 2 eV either way. Silica's is 9.9 eV against a measured 8.9 (Afanas'ev and Stesmans, 2000), and MgO's barriers on GaN are 2.3 eV for holes and 0.1 for electrons, against a measured 1.2 and 2.8 (Supardan and colleagues, 2019)."], "quench_ps": 14.7, "partly_crystallised": false, "density_g_cm3": 6.153, "optical_permittivity_zz": 4.286, "gap_ev": {"r2scan": 2.058, "hse06": 3.078, "dielectric_dependent_pbe0": 3.657, "dielectric_dependent_pbe0_with_vibrations": 3.411}, "cations": {"In": {"anions_around": 5.281, "median_bond_angstrom": 2.134}, "Nb": {"anions_around": 5.75, "median_bond_angstrom": 1.96}}, "largest_force_left_ev_angstrom": 0.045, "structure_from_learned_potential": {"lattice_angstrom": [[11.4, 0.0, 0.0], [0.0, 11.4, 0.0], [0.0, 0.0, 11.4]], "sites_fractional": [["In", 0.8349, 0.8176, 0.4015], ["In", 0.4226, 0.5961, 0.4011], ["In", 0.8474, 0.1452, 0.8361], ["O", 0.5373, 0.6649, 0.022], ["In", 0.4432, 0.0112, 0.972], ["O", 0.076, 0.4681, 0.9212], ["In", 0.2403, 0.3884, 0.9703], ["Nb", 0.0762, 0.6161, 0.8575], ["O", 0.6074, 0.8572, 0.5981], ["O", 0.5556, 0.5735, 0.278], ["O", 0.2534, 0.3113, 0.1436], ["In", 0.2752, 0.8958, 0.7551], ["O", 0.7043, 0.4275, 0.6402], ["O", 0.7006, 0.28, 0.8238], ["O", 0.7455, 0.7584, 0.0965], ["O", 0.1585, 0.2316, 0.613], ["Nb", 0.6367, 0.934, 0.7472], ["O", 0.1507, 0.2165, 0.9668], ["In", 0.3611, 0.6992, 0.9998], ["In", 0.2012, 0.3873, 0.3085], ["In", 0.5513, 0.9047, 0.4355], ["In", 0.8887, 0.1302, 0.1499], ["O", 0.8143, 0.8683, 0.7663], ["O", 0.9298, 0.6203, 0.7522], ["Nb", 0.6242, 0.2395, 0.9797], ["O", 0.3097, 0.0546, 0.0983], ["O", 0.813, 0.4882, 0.162], ["In", 0.3194, 0.4883, 0.7008], ["In", 0.998, 0.3047, 0.5599], ["O", 0.8527, 0.9473, 0.9967], ["O", 0.3762, 0.4668, 0.524], ["O", 0.601, 0.3875, 0.0448], ["O", 0.6678, 0.8109, 0.3314], ["O", 0.1013, 0.8319, 0.1032], ["O", 0.2445, 0.9715, 0.5685], ["Nb", 0.7437, 0.532, 0.5154], ["O", 0.4875, 0.002, 0.7455], ["In", 0.5743, 0.7266, 0.1886], ["O", 0.1786, 0.632, 0.4462], ["In", 0.1874, 0.1099, 0.4674], ["In", 0.7931, 0.7094, 0.8527], ["O", 0.816, 0.2216, 0.295], ["O", 0.6314, 0.9875, 0.9269], ["O", 0.9235, 0.0038, 0.294], ["O", 0.9481, 0.704, 0.9628], ["In", 0.9075, 0.6491, 0.1348], ["In", 0.2366, 0.7988, 0.5049], ["O", 0.1553, 0.569, 0.709], ["O", 0.264, 0.0708, 0.8083], ["O", 0.287, 0.3297, 0.7919], ["O", 0.8464, 0.6636, 0.4997], ["In", 0.5923, 0.1259, 0.278], ["O", 0.7927, 0.1932, 0.0068], ["O", 0.0062, 0.142, 0.4603], ["O", 0.0478, 0.3926, 0.4013], ["O", 0.819, 0.226, 0.5436], ["O", 0.8615, 0.9562, 0.5169], ["O", 0.1864, 0.8478, 0.322], ["O", 0.9493, 0.2868, 0.7606], ["O", 0.0304, 0.2533, 0.1826], ["O", 0.562, 0.1555, 0.1032], ["In", 0.9305, 0.3931, 0.2635], ["O", 0.0492, 0.7974, 0.5531], ["O", 0.3668, 0.5121, 0.9536], ["In", 0.392, 0.1764, 0.7419], ["In", 0.5553, 0.5228, 0.9154], ["In", 0.6695, 0.2434, 0.6444], ["O", 0.1641, 0.0606, 0.2749], ["O", 0.4107, 0.778, 0.4171], ["O", 0.9532, 0.7778, 0.2692], ["O", 0.3595, 0.8623, 0.9152], ["O", 0.5977, 0.6105, 0.5196], ["O", 0.3091, 0.5228, 0.2742], ["In", 0.0254, 0.9017, 0.9476], ["In", 0.6489, 0.4311, 0.2277], ["In", 0.0312, 0.6149, 0.5636], ["Nb", 0.8441, 0.106, 0.4286], ["O", 0.4492, 0.0222, 0.3398], ["O", 0.34, 0.7509, 0.6602], ["O", 0.7253, 0.075, 0.7139], ["O", 0.2839, 0.2439, 0.3885], ["O", 0.1912, 0.6775, 0.9456], ["O", 0.6746, 0.0623, 0.4292], ["O", 0.7607, 0.4446, 0.3843], ["O", 0.0439, 0.0413, 0.0856], ["O", 0.4853, 0.5436, 0.7471], ["In", 0.35, 0.9194, 0.2269], ["In", 0.1842, 0.6608, 0.2574], ["In", 0.9654, 0.9033, 0.671], ["Nb", 0.1746, 0.163, 0.1247], ["O", 0.0967, 0.8313, 0.7957], ["O", 0.5284, 0.9003, 0.1222], ["O", 0.6161, 0.7715, 0.8088], ["O", 0.4838, 0.1901, 0.9004], ["O", 0.7282, 0.0232, 0.1854], ["O", 0.9192, 0.4678, 0.5863], ["In", 0.8475, 0.442, 0.7689], ["In", 0.5165, 0.7019, 0.6639], ["O", 0.5563, 0.3012, 0.3217], ["O", 0.7365, 0.5383, 0.8772], ["In", 0.435, 0.3103, 0.4546], ["Nb", 0.7068, 0.9195, 0.0648], ["In", 0.123, 0.1902, 0.7866], ["Nb", 0.06, 0.919, 0.2333], ["O", 0.0509, 0.5481, 0.1993], ["O", 0.3398, 0.744, 0.1772], ["O", 0.4955, 0.2286, 0.6039], ["O", 0.996, 0.0465, 0.8007]]}, "structure_after_r2scan": {"lattice_angstrom": [[10.905, 0.271, 0.061], [0.271, 11.559, 0.212], [0.061, 0.212, 11.798]], "sites_fractional": [["In", 0.8772, 0.8141, 0.4128], ["In", 0.4207, 0.5927, 0.4046], ["In", 0.8425, 0.107, 0.869], ["O", 0.5565, 0.6354, 0.034], ["In", 0.4172, 0.0128, 0.9742], ["O", 0.07, 0.4756, 0.8841], ["In", 0.2412, 0.3788, 0.9488], ["Nb", 0.0972, 0.6344, 0.837], ["O", 0.6167, 0.8666, 0.5968], ["O", 0.5689, 0.5592, 0.299], ["O", 0.2437, 0.2995, 0.1416], ["In", 0.2889, 0.9063, 0.7524], ["O", 0.7285, 0.4481, 0.6694], ["O", 0.6152, 0.3237, 0.8564], ["O", 0.7687, 0.7663, 0.0865], ["O", 0.1039, 0.2175, 0.6015], ["Nb", 0.6392, 0.9385, 0.7417], ["O", 0.1453, 0.2224, 0.9541], ["In", 0.3785, 0.6932, 0.0112], ["In", 0.2394, 0.3631, 0.305], ["In", 0.5722, 0.8834, 0.424], ["In", 0.863, 0.1478, 0.1583], ["O", 0.8231, 0.8769, 0.753], ["O", 0.9405, 0.6339, 0.7357], ["Nb", 0.5894, 0.2425, 0.0021], ["O", 0.2813, 0.0318, 0.101], ["O", 0.7935, 0.5167, 0.1891], ["In", 0.342, 0.4816, 0.6968], ["In", 0.9793, 0.3208, 0.5065], ["O", 0.8433, 0.9526, 0.9763], ["O", 0.3908, 0.4605, 0.5278], ["O", 0.5926, 0.3632, 0.095], ["O", 0.7076, 0.7923, 0.3349], ["O", 0.0733, 0.8424, 0.0951], ["O", 0.1797, 0.9701, 0.5741], ["Nb", 0.7515, 0.5316, 0.529], ["O", 0.4773, 0.0023, 0.7315], ["In", 0.643, 0.6763, 0.1904], ["O", 0.2008, 0.643, 0.4474], ["In", 0.16, 0.1102, 0.4604], ["In", 0.7995, 0.7136, 0.8416], ["O", 0.7582, 0.2175, 0.289], ["O", 0.6091, 0.9739, 0.925], ["O", 0.9228, 0.9816, 0.3083], ["O", 0.9635, 0.7175, 0.9374], ["In", 0.946, 0.6992, 0.1164], ["In", 0.2363, 0.8126, 0.4957], ["O", 0.1827, 0.5916, 0.6971], ["O", 0.2561, 0.0769, 0.7965], ["O", 0.273, 0.3307, 0.7688], ["O", 0.8639, 0.644, 0.486], ["In", 0.5771, 0.1239, 0.2728], ["O", 0.7599, 0.1891, 0.007], ["O", 0.9806, 0.173, 0.4088], ["O", 0.0607, 0.4093, 0.3647], ["O", 0.7984, 0.2213, 0.5517], ["O", 0.8694, 0.975, 0.5275], ["O", 0.1957, 0.8839, 0.325], ["O", 0.9008, 0.2691, 0.7887], ["O", 0.9973, 0.27, 0.1493], ["O", 0.535, 0.1167, 0.1006], ["In", 0.9585, 0.4293, 0.2159], ["O", 0.0315, 0.7944, 0.535], ["O", 0.3848, 0.4786, 0.9611], ["In", 0.3997, 0.1807, 0.7541], ["In", 0.574, 0.5048, 0.9146], ["In", 0.6955, 0.2726, 0.697], ["O", 0.142, 0.0919, 0.2677], ["O", 0.4162, 0.7763, 0.4016], ["O", 0.0009, 0.7648, 0.2791], ["O", 0.3565, 0.8585, 0.9181], ["O", 0.6005, 0.6176, 0.5298], ["O", 0.3138, 0.5161, 0.2811], ["In", 0.0282, 0.9003, 0.9334], ["In", 0.6606, 0.4014, 0.2636], ["In", 0.0461, 0.6133, 0.5634], ["Nb", 0.8213, 0.11, 0.4435], ["O", 0.4525, 0.0023, 0.3315], ["O", 0.3509, 0.7844, 0.6399], ["O", 0.7092, 0.0918, 0.7466], ["O", 0.2887, 0.2319, 0.4213], ["O", 0.2162, 0.6574, 0.9354], ["O", 0.6634, 0.0505, 0.4221], ["O", 0.7595, 0.4226, 0.4231], ["O", 0.0211, 0.055, 0.0911], ["O", 0.4842, 0.5657, 0.7614], ["In", 0.3703, 0.8881, 0.2319], ["In", 0.1765, 0.6514, 0.267], ["In", 0.9907, 0.9138, 0.6624], ["Nb", 0.1605, 0.1635, 0.1129], ["O", 0.1126, 0.8235, 0.786], ["O", 0.5419, 0.8578, 0.1326], ["O", 0.6181, 0.7788, 0.8058], ["O", 0.4375, 0.1891, 0.9241], ["O", 0.7322, 0.0139, 0.1799], ["O", 0.9498, 0.462, 0.6002], ["In", 0.8928, 0.4523, 0.7855], ["In", 0.5246, 0.7111, 0.666], ["O", 0.5202, 0.2926, 0.3245], ["O", 0.761, 0.5422, 0.8859], ["In", 0.4483, 0.2951, 0.4824], ["Nb", 0.6899, 0.9221, 0.0645], ["In", 0.1033, 0.1972, 0.7756], ["Nb", 0.0638, 0.9378, 0.2289], ["O", 0.0665, 0.5624, 0.1552], ["O", 0.3102, 0.7371, 0.1697], ["O", 0.5172, 0.2484, 0.6354], ["O", 0.0063, 0.038, 0.8044]]}, "run_times": ["r²SCAN and HSE06 on the channel's crystal in our DFT code (8 atoms): 8 s on 16 vCPUs (Intel Xeon).", "melt, quench and vibrations of the glass with PET-MAD, 6 runs (108 atoms): 2,076 to 2,560 s each on 4 vCPUs (AMD EPYC).", "r²SCAN relaxation of the glass in our DFT code, 6 runs (108 atoms): 312 to 765 s each on 16 vCPUs (AMD EPYC, Intel Xeon).", "levels of the glass in our DFT code, once with HSE06 and twice with dielectric-dependent PBE0, 6 runs (108 atoms): 258 to 495 s each on 16 vCPUs (AMD EPYC).", "melt and quench of the insulator on the channel with PET-MAD, 10 runs (288 atoms): 1,340 to 3,153 s each on 16 vCPUs (AMD EPYC).", "r²SCAN relaxation of the stack in our DFT code, 10 runs (384 atoms): 210 to 680 s each on 16 vCPUs (AMD EPYC, Intel Xeon)."]}